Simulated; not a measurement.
{"material": "amorphous SiO₂/largely crystalline HfO₂ with an oxide layer of 75% W and 25% Rb", "family": "dipole layers between amorphous silica and largely crystalline hafnia", "design": {"dopant": "W", "codopant": "Rb", "share": 25}, "added_cations_1e14_per_cm2": {"Rb": 1.81, "W": 5.44}, "method": "Learned potentials made this structure. NEP89 quenched the two films, and PET-MAD relaxed them, and then, with every mass set to 25 u, melted the middle of the stack at 5000 K, held it at 3200 K for 4.5 ps, cooled it to 1400 K in 9 ps and then to 100 K, and relaxed it. r²SCAN at 500 eV (PAW, Γ point, dipole correction) then relaxed it for up to 12 steps, towards 0.12 eV/Å. Atoms tagged 0 stayed where the potentials put them, and those tagged 2 moved as one body. The undoped stacks' and crystalline oxides' values were calculated beforehand in the DFT code, with the same PAW files. A threshold shift is the vacuum step of a blank, which is the same stack with a layer of HfO₂, less this stack's.", "check_against_measurements": "This method missed its check: for six elements, differences between mean shifts were 0.32 V off, where 0.25 was allowed and predicting no change gives 0.44. That supports a large change's direction, and not its size. The other quantities are unchecked. No measured shift was compared for Rb. No measured shift was compared for W.", "limits": "There is no silicon channel, gate metal or fixed charge, and the layer was put at the interface by hand. The potentials have no explicit long-range electrostatics. PET-MAD's energies favour large dipoles more than r²SCAN's do, so it probably exaggerates differences between layers. The slab's free faces can set its gap. The melt's height is fixed by an assumed volume for each oxide, which the added thickness mostly repeats.", "note": "This is one small glass. Its step scatters from glass to glass by 0.6 to 1.2 V, depending on the layer, so only the mean of many is a prediction. A state's shares are as the DFT code divides it among the atoms, and another division would give other shares.", "zero_of_the_shifts": "The blank only adds HfO₂ to HfO₂, which should shift nothing, yet its vacuum step lies 0.26 ± 0.05 V from that of the stack with no layer, for an unknown cause. So the zero of these shifts is unsure by about that much, and those from the blank were mostly more negative than the measured ones.", "threshold_shift_of_all_cells_V": {"mean": -0.943, "standard_error": 0.091, "cells": 125, "mean_from_the_stack_with_no_layer": -0.665}, "r2SCAN": {"vacuum_step_hafnia_less_silica_eV": -0.791, "slab_gap_eV": 1.945, "highest_filled_state_shares": {"O": 0.93, "Si": 0.06, "Hf": 0.0, "Rb": 0.01, "W": 0.0}, "lowest_empty_state_shares": {"O": 0.38, "Si": 0.01, "Hf": 0.05, "Rb": 0.0, "W": 0.56}, "threshold_shift_V": 0.057, "largest_force_left_eV_per_angstrom": 0.1, "dopants": {"Rb": {"effective_coordination_number": 5.34, "oxygen_bond_angstrom": 2.923, "share_of_its_oxygens_on_Si": 0.46, "share_of_its_oxygens_on_Hf": 0.38}, "W": {"effective_coordination_number": 4.6, "oxygen_bond_angstrom": 1.842, "share_of_its_oxygens_on_Si": 0.12, "share_of_its_oxygens_on_Hf": 0.69}}, "Si_O_Si_bridges": 46, "oxygens_on_one_Si": 4, "O_O_bonds": 0}, "structure_from_the_learned_potentials": {"cell_angstrom": [10.5, 10.5, 31.0], "elements": "O O Si O O O O O O O Si O O O Si Si O O Si Si O O Si Si O O Si O Si Si O Si Si Si Si Si O Si Si O Si O Si O O O O O Si O O O O O O Si O O O O O O O Si O O Si O O O O O O Hf Hf Hf O O O Hf O O O O O Hf O O O Hf Hf Hf O O O Hf O O O O O Hf O O O O O O O Hf O O O O Hf O Hf O O Hf Hf O O O Hf O O O O O Hf O Hf Hf Hf Hf O Hf O O O Hf O Hf O O O O O Rb O O O O O O O W O O O W O W Rb O W O O W W", "tags": "101000101101001011110110100000111000111111111010111100001000001000010111221122212111221111121222212112122121221211111212211122222221111211122221111111111111111111111111111", "positions_angstrom": [[8.414, 9.004, 10.287], [10.096, 2.97, 6.382], [0.999, 9.94, 11.605], [10.276, 7.886, 8.505], [8.275, 9.634, 7.861], [0.673, 5.413, 7.623], [0.288, 4.188, 11.085], [6.567, 9.819, 5.716], [1.2, 6.38, 10.05], [1.245, 0.868, 12.36], [7.968, 6.648, 6.73], [5.994, 8.056, 14.709], [10.433, 0.871, 7.926], [6.603, 4.826, 8.723], [6.168, 7.755, 13.099], [10.237, 1.318, 6.371], [6.26, 6.096, 13.091], [5.221, 5.751, 16.125], [8.188, 2.025, 13.032], [1.108, 5.611, 11.477], [8.426, 7.992, 5.875], [3.624, 2.561, 11.517], [5.955, 4.492, 12.776], [3.906, 7.888, 8.281], [0.499, 6.373, 12.674], [9.047, 0.356, 5.747], [1.273, 0.52, 8.757], [5.052, 3.951, 6.901], [8.095, 9.594, 6.249], [8.754, 8.41, 8.813], [5.849, 4.536, 11.161], [3.885, 9.172, 11.167], [3.551, 1.71, 10.164], [2.573, 0.771, 6.217], [4.541, 2.48, 7.352], [5.128, 10.182, 6.382], [2.393, 9.107, 11.841], [0.678, 2.028, 13.335], [8.49, 9.536, 11.822], [7.542, 8.505, 12.659], [7.121, 4.511, 10.189], [4.958, 8.549, 12.278], [3.13, 3.73, 12.512], [2.648, 5.041, 11.749], [1.882, 3.145, 13.426], [2.347, 10.496, 7.653], [7.046, 3.26, 13.132], [4.578, 6.407, 8.132], [9.402, 4.07, 10.325], [9.708, 2.558, 12.785], [8.463, 5.443, 10.457], [8.026, 3.138, 10.591], [7.896, 7.128, 8.3], [5.435, 1.147, 7.064], [3.135, 2.264, 6.556], [9.962, 4.317, 7.344], [7.948, 0.602, 12.179], [4.354, 2.448, 8.958], [2.32, 7.533, 8.042], [6.473, 6.124, 6.373], [8.878, 5.3, 6.62], [1.109, 0.936, 5.536], [4.079, 8.323, 9.824], [0.96, 6.769, 8.517], [9.624, 3.639, 8.791], [4.681, 8.892, 7.267], [5.628, 5.337, 7.524], [4.113, 0.236, 10.674], [3.78, 10.468, 5.458], [10.074, 9.437, 12.214], [2.03, 1.696, 9.583], [0.842, 10.035, 9.981], [5.673, 5.704, 23.532], [6.928, 2.202, 25.113], [6.96, 0.225, 18.673], [8.57, 2.43, 21.261], [8.396, 5.706, 23.718], [5.674, 2.203, 23.531], [5.636, 0.454, 25.488], [5.298, 5.002, 18.152], [5.634, 7.459, 25.487], [0.014, 9.563, 20.976], [8.186, 1.497, 14.605], [9.747, 3.948, 21.976], [0.381, 3.955, 25.48], [9.512, 7.455, 24.006], [9.573, 3.083, 19.53], [9.558, 7.403, 21.91], [6.691, 9.807, 20.47], [5.358, 2.401, 21.167], [1.686, 6.863, 18.398], [6.93, 9.201, 25.113], [8.683, 9.463, 19.018], [3.148, 2.205, 23.727], [5.677, 9.2, 23.53], [9.511, 3.955, 24.005], [0.382, 0.454, 25.48], [5.822, 9.509, 17.3], [8.398, 9.204, 23.719], [4.263, 3.986, 21.9], [6.932, 7.72, 21.654], [4.26, 7.457, 24.018], [0.878, 8.742, 18.793], [8.078, 7.453, 25.536], [2.823, 3.955, 25.54], [4.187, 7.276, 21.887], [5.635, 3.957, 25.488], [1.227, 1.38, 20.269], [8.076, 3.955, 25.532], [1.673, 9.204, 25.113], [1.626, 6.769, 20.463], [0.381, 7.454, 25.48], [3.936, 0.673, 16.602], [7.801, 1.202, 17.14], [6.887, 5.738, 21.591], [7.068, 1.828, 20.006], [1.08, 3.231, 19.472], [0.424, 5.699, 23.524], [6.988, 3.614, 21.746], [1.674, 5.702, 25.112], [6.93, 5.705, 25.113], [3.164, 8.086, 17.214], [4.688, 0.588, 21.827], [2.646, 0.024, 18.56], [9.511, 0.456, 24.007], [3.146, 9.207, 23.727], [2.822, 0.455, 25.542], [3.147, 5.706, 23.726], [0.421, 2.203, 23.525], [8.077, 0.453, 25.535], [4.262, 0.456, 24.018], [8.77, 0.528, 21.876], [8.891, 4.832, 18.523], [8.504, 9.11, 21.191], [5.066, 9.098, 21.392], [4.263, 3.957, 24.016], [4.986, 0.82, 18.873], [3.481, 5.626, 20.884], [8.602, 5.506, 20.397], [0.423, 9.2, 23.525], [8.394, 2.204, 23.719], [1.675, 2.204, 25.112], [2.82, 7.455, 25.541], [0.071, 5.751, 21.417], [7.918, 5.859, 15.824], [2.767, 9.51, 21.11], [6.406, 6.905, 17.95], [4.502, 4.048, 13.379], [0.308, 1.569, 14.844], [0.059, 5.316, 14.946], [9.122, 6.93, 18.343], [4.458, 8.659, 19.447], [1.746, 4.347, 20.931], [10.062, 10.445, 16.861], [4.45, 3.168, 19.397], [0.55, 5.1, 18.492], [2.197, 2.663, 17.891], [6.589, 6.924, 16.158], [5.517, 5.579, 20.192], [0.46, 7.54, 16.727], [8.232, 8.432, 16.382], [1.464, 10.057, 20.11], [4.729, 3.284, 16.871], [9.59, 8.473, 17.527], [5.28, 0.658, 14.234], [9.691, 3.04, 16.848], [3.906, 2.052, 17.827], [7.097, 4.227, 18.167], [3.372, 5.753, 18.788], [4.072, 9.457, 17.895], [9.332, 1.458, 16.136]]}, "structure_after_r2SCAN": {"cell_angstrom": [10.5, 10.5, 31.0], "elements": "O O Si O O O O O O O Si O O O Si Si O O Si Si O O Si Si O O Si O Si Si O Si Si Si Si Si O Si Si O Si O Si O O O O O Si O O O O O O Si O O O O O O O Si O O Si O O O O O O Hf Hf Hf O O O Hf O O O O O Hf O O O Hf Hf Hf O O O Hf O O O O O Hf O O O O O O O Hf O O O O Hf O Hf O O Hf Hf O O O Hf O O O O O Hf O Hf Hf Hf Hf O Hf O O O Hf O Hf O O O O O Rb O O O O O O O W O O O W O W Rb O W O O W W", "tags": "101000101101001011110110100000111000111111111010111100001000001000010111221122212111221111121222212112122121221211111212211122222221111211122221111111111111111111111111111", "positions_angstrom": [[8.387, 8.977, 10.282], [10.096, 2.97, 6.382], [0.968, 9.951, 11.6], [10.276, 7.886, 8.505], [8.275, 9.634, 7.861], [0.673, 5.413, 7.623], [0.281, 4.24, 11.073], [6.567, 9.819, 5.716], [1.223, 6.392, 10.041], [1.226, 0.887, 12.331], [7.968, 6.648, 6.73], [5.89, 8.174, 14.693], [10.433, 0.871, 7.926], [6.603, 4.826, 8.723], [6.117, 7.83, 13.112], [10.237, 1.318, 6.371], [6.236, 6.169, 13.124], [5.056, 6.019, 16.154], [8.127, 2.108, 12.819], [1.058, 5.681, 11.488], [8.426, 7.992, 5.875], [3.572, 2.675, 11.468], [5.906, 4.582, 12.759], [3.906, 7.888, 8.281], [0.358, 6.479, 12.607], [9.047, 0.356, 5.747], [1.273, 0.52, 8.757], [5.052, 3.951, 6.901], [8.095, 9.594, 6.249], [8.754, 8.41, 8.813], [5.82, 4.661, 11.143], [3.842, 9.208, 11.159], [3.512, 1.755, 10.163], [2.573, 0.771, 6.217], [4.541, 2.48, 7.352], [5.128, 10.182, 6.382], [2.353, 9.103, 11.832], [0.621, 2.05, 13.281], [8.45, 9.572, 11.789], [7.499, 8.58, 12.674], [7.104, 4.561, 10.199], [4.923, 8.593, 12.254], [3.078, 3.788, 12.523], [2.584, 5.145, 11.852], [1.83, 3.158, 13.404], [2.347, 10.496, 7.653], [7.022, 3.372, 13.052], [4.578, 6.407, 8.132], [9.399, 4.105, 10.316], [9.679, 2.58, 12.656], [8.46, 5.473, 10.434], [8.01, 3.179, 10.622], [7.896, 7.128, 8.3], [5.435, 1.147, 7.064], [3.135, 2.264, 6.556], [9.962, 4.317, 7.344], [7.9, 0.651, 12.014], [4.354, 2.448, 8.958], [2.32, 7.533, 8.042], [6.473, 6.124, 6.373], [8.878, 5.3, 6.62], [1.109, 0.936, 5.536], [4.066, 8.371, 9.81], [0.96, 6.769, 8.517], [9.624, 3.639, 8.791], [4.681, 8.892, 7.267], [5.628, 5.337, 7.524], [4.047, 0.285, 10.702], [3.78, 10.468, 5.458], [10.026, 9.49, 12.202], [2.0, 1.726, 9.561], [0.835, 10.036, 9.973], [5.089, 6.076, 23.374], [6.344, 2.574, 24.955], [6.545, 0.602, 18.486], [8.067, 2.816, 21.048], [7.812, 6.078, 23.56], [5.09, 2.575, 23.373], [5.052, 0.825, 25.33], [4.8, 5.173, 18.114], [5.05, 7.831, 25.33], [-0.439, 9.899, 20.807], [8.07, 1.559, 14.391], [9.181, 4.337, 21.822], [-0.203, 4.327, 25.322], [8.928, 7.827, 23.848], [9.026, 3.56, 19.318], [9.006, 7.776, 21.762], [6.212, 10.112, 20.228], [4.85, 2.779, 21.047], [1.192, 7.178, 18.277], [6.346, 9.573, 24.955], [8.282, 9.96, 18.881], [2.564, 2.577, 23.569], [5.092, 9.572, 23.372], [8.926, 4.326, 23.847], [-0.202, 0.826, 25.322], [5.364, 9.791, 17.12], [7.814, 9.576, 23.561], [3.676, 4.32, 21.743], [6.386, 8.096, 21.512], [3.676, 7.829, 23.86], [0.547, 9.128, 18.633], [7.493, 7.825, 25.378], [2.238, 4.327, 25.382], [3.64, 7.652, 21.721], [5.05, 4.329, 25.33], [0.63, 1.771, 20.029], [7.491, 4.327, 25.374], [1.089, 9.575, 24.955], [1.094, 7.112, 20.316], [-0.204, 7.826, 25.322], [3.418, 0.972, 16.362], [7.519, 1.4, 16.898], [6.352, 6.117, 21.482], [6.564, 2.152, 19.85], [0.531, 3.622, 19.197], [-0.16, 6.071, 23.366], [6.467, 3.972, 21.582], [1.09, 6.074, 24.954], [6.345, 6.077, 24.955], [2.697, 8.419, 17.042], [4.232, 0.948, 21.642], [2.248, 0.429, 18.437], [8.927, 0.827, 23.849], [2.562, 9.579, 23.569], [2.237, 0.827, 25.384], [2.562, 6.078, 23.568], [-0.164, 2.574, 23.367], [7.493, 0.825, 25.377], [3.678, 0.827, 23.861], [8.283, 0.903, 21.683], [8.355, 5.385, 18.371], [8.034, 9.487, 20.99], [4.606, 9.45, 21.226], [3.678, 4.329, 23.858], [4.564, 1.161, 18.583], [2.936, 5.985, 20.752], [8.026, 5.91, 20.281], [-0.161, 9.572, 23.367], [7.81, 2.576, 23.561], [1.091, 2.576, 24.954], [2.236, 7.827, 25.383], [-0.496, 6.123, 21.27], [7.816, 6.092, 16.3], [2.281, 9.959, 20.975], [6.124, 7.316, 18.042], [4.466, 4.111, 13.363], [0.172, 1.6, 14.766], [-0.145, 5.509, 14.899], [8.957, 7.481, 18.581], [3.956, 9.015, 19.285], [1.162, 4.703, 20.693], [9.854, 10.703, 16.85], [3.953, 3.48, 19.218], [0.028, 5.442, 18.198], [1.722, 3.002, 17.68], [6.405, 7.197, 16.305], [4.965, 5.892, 20.094], [0.001, 7.853, 16.578], [7.866, 8.758, 16.38], [0.989, 10.464, 19.948], [4.25, 3.583, 16.695], [9.288, 8.889, 17.457], [5.37, 0.614, 14.437], [9.47, 3.217, 16.59], [3.406, 2.324, 17.602], [6.61, 4.524, 18.18], [2.873, 6.1, 18.646], [3.61, 9.785, 17.716], [9.111, 1.636, 15.965]]}, "run_times": ["melt and quench of 2 cells with the learned potential PET-MAD, 64 runs (171 atoms): 2,789 to 5,677 s each on 4 vCPUs (AMD EPYC, Intel Xeon).", "r²SCAN relaxation, 128 runs (171 atoms): 146 to 1,477 s each on 16 vCPUs (AMD EPYC, Intel Xeon).", "HSE06 single point, 4 runs (171 atoms): 483 to 1,180 s each on 16 vCPUs (AMD EPYC, Intel Xeon)."]}